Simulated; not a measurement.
{"material": "amorphous B₄₂H₂₃Si₂₃N₁₂ at 1.703 g/cm³", "nominal_atomic_percent": {"B": 42.0, "H": 23.0, "N": 12.0, "Si": 23.0}, "how_its_cells_were_made": "Learned potentials (NEPs) cooled 6 melts of about 118 atoms (starting temperature 2500 to 2800 K) at 5.4 to 24 K/ps, at the stated density. Of several coolings of each, the amorphous one of lowest energy was annealed by the learned potential PET-MAD. The amorphous ones were 6 from NEP89. VASP, in r²SCAN+rVV10 without spin, then relaxed each glass's atoms at 0 K. Springs hindered gas molecules from forming while it was hot. The density is an input. So fast a quench leaves far more dangling bonds than a real film has, and the composition may really crystallise or unmix.", "cell": "Number 1 of 6. One cell's values scatter about the glass's.", "atoms_in_the_cell": {"B": 49, "H": 27, "N": 14, "Si": 27}, "structure": {"method": "A learned potential's quench, last relaxed in r²SCAN+rVV10 by our DFT code.", "cubic_cell_side_angstrom": 11.38, "positions_angstrom": {"B": [[4.42, 0.14, 1.72], [6.54, 10.45, 4.35], [3.18, 3.54, 3.48], [4.2, 1.76, 8.04], [0.87, 6.76, 0.65], [8.91, 4.43, 6.63], [6.27, 0.24, 5.53], [0.89, 5.41, 9.44], [8.6, 3.02, 2.59], [5.73, 2.39, 7.5], [7.75, 9.19, 4.87], [3.88, 1.96, 3.1], [8.86, 4.89, 4.23], [6.8, 1.04, 7.06], [10.9, 7.4, 11.01], [4.36, 2.43, 6.39], [1.06, 6.94, 8.59], [11.12, 10.47, 3.81], [1.69, 5.59, 10.99], [5.71, 0.53, 0.78], [3.33, 2.38, 0.25], [4.64, 1.95, 1.4], [0.24, 8.14, 9.59], [1.04, 8.3, 11.16], [2.99, 1.25, 1.68], [7.95, 5.27, 1.87], [10.93, 6.54, 9.46], [1.97, 8.0, 9.68], [4.09, 6.52, 5.36], [6.01, 2.0, 5.78], [2.69, 3.93, 0.74], [4.45, 3.65, 0.85], [5.67, 0.88, 8.52], [2.13, 2.18, 2.88], [9.52, 0.83, 3.29], [7.79, 7.07, 3.19], [4.02, 11.33, 8.13], [11.32, 5.66, 10.94], [9.63, 6.75, 5.56], [2.41, 7.16, 11.17], [5.69, 7.4, 7.13], [3.02, 10.82, 1.85], [3.55, 4.59, 2.1], [1.79, 2.47, 1.13], [9.28, 2.6, 4.99], [2.42, 6.31, 9.57], [7.93, 4.89, 9.01], [4.76, 3.37, 2.58], [1.88, 3.84, 2.3]], "H": [[1.13, 7.03, 7.4], [2.35, 4.48, 11.03], [6.6, 2.77, 5.1], [5.34, 6.5, 7.85], [6.15, 3.4, 7.95], [5.21, 4.18, 0.11], [2.17, 10.32, 2.51], [0.84, 4.38, 8.84], [0.33, 9.44, 3.7], [4.92, 8.23, 3.3], [0.92, 4.48, 2.57], [1.32, 1.66, 3.59], [10.64, 4.77, 0.0], [3.74, 5.76, 2.19], [3.41, 7.34, 0.39], [3.64, 6.68, 4.27], [3.44, 5.9, 9.13], [2.76, 8.82, 9.13], [0.83, 6.7, 1.83], [11.06, 9.07, 9.06], [9.97, 7.26, 4.53], [9.44, 7.11, 7.57], [5.78, 3.69, 3.09], [1.08, 9.34, 0.37], [9.91, 6.3, 8.92], [8.49, 1.26, 1.47], [4.02, 5.34, 7.06]], "N": [[8.33, 4.92, 7.79], [9.25, 5.36, 5.52], [3.66, 5.39, 6.11], [10.07, 10.88, 2.94], [8.86, 3.5, 3.92], [7.47, 7.98, 4.22], [9.14, 2.97, 6.39], [5.13, 7.49, 5.81], [8.17, 3.9, 1.49], [8.33, 5.75, 3.18], [8.79, 1.63, 2.36], [9.61, 7.6, 6.7], [9.8, 1.34, 4.59], [7.57, 4.9, 10.31]], "Si": [[4.49, 0.98, 4.76], [10.19, 0.24, 11.08], [5.76, 8.5, 4.48], [8.66, 1.68, 9.96], [10.17, 11.07, 7.32], [6.75, 10.56, 2.08], [8.86, 9.16, 6.63], [8.15, 3.64, 11.17], [11.13, 0.5, 5.36], [6.61, 0.45, 10.32], [9.21, 10.27, 1.48], [9.16, 8.28, 0.24], [5.94, 8.84, 0.56], [7.36, 7.07, 1.18], [6.94, 8.8, 7.97], [5.75, 10.63, 7.28], [0.32, 1.95, 11.2], [0.92, 2.03, 8.89], [3.1, 2.0, 9.63], [3.19, 3.81, 5.52], [7.41, 9.48, 10.23], [3.98, 10.16, 0.25], [2.72, 10.59, 9.53], [0.3, 11.08, 9.23], [8.73, 1.61, 7.49], [3.06, 0.71, 6.53], [1.21, 2.18, 6.41]]}}, "density": {"method": "It's an input.", "g_per_cm3": 1.7}, "pressure": {"method": "The static pressure at that density, in r²SCAN+rVV10 by our DFT code.", "known_error": "It was within 1.5 GPa of VASP's in 19 films. It depends on the quench, and isn't a prediction of a deposited film's stress.", "gpa": -1.7}, "thermal_conductivity": {"method": "Calculated by the harmonic theory of Allen and Feldman, in r²SCAN+rVV10 without spin, by our plane-wave PAW DFT code. That relaxed the cell's atoms again at its volume, to 0.003 eV/Å, and found its force constants by perturbation theory, at 500 eV and the k-point (¼, ¼, ¼). They were interpolated to 4×4×4 wavevectors. The long-ranged forces of the Born charges are left out in this cell, where the filled and empty levels at that k-point, which may be a defect's, lie within 0.5 eV, and the levels there are smeared by 0.05 eV. A mode's diffusivity sums its couplings to the others by the heat flux, and we gave that sum's delta function a Gaussian's standard deviation of 1.8 meV, which is four spacings of the lower half of the modes. The modes have Bose–Einstein statistics, and the structure is frozen at every temperature. Anharmonicity, the long free paths of sound waves, any electrons' heat and a film's interfaces are left out.", "known_error": "It failed its check, and can read far too low. For 17 films of silicon nitride, silicon and carbon at room temperature, it gave a median 0.7 of the measured value, and 0.4 to 1.0 for eight in ten. It told them apart no better than one constant does. Hydrogenated silicon came out at a third of the measured value, and a bulk diamond-like carbon at under a tenth. Three carbon films read 0.8 to 1.5 at room temperature, and 0.4 to 0.9 at 100 K.", "at_300_k_w_per_m_k": 0.504, "along_x_y_and_z_at_300_k_w_per_m_k": [0.319, 0.519, 0.674], "by_temperature_w_per_m_k": {"100 K": 0.29, "150 K": 0.384, "200 K": 0.441, "250 K": 0.478, "300 K": 0.504, "400 K": 0.537, "500 K": 0.555, "600 K": 0.567}}, "run_times": ["r²SCAN+rVV10 relaxation, perturbation theory and Allen–Feldman sums in our DFT code (117 atoms): 601 s on 16 vCPUs (AMD EPYC)."]}